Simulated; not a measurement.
{"series": "Ions by the loss of Br from MnBrₙ, in the gas", "what_changes": "the number of Br ligands, n", "about": "These values are gathered from the members' own records, and the series may have further members that aren't given here. A pair of members is compared in the methods that have both. The methods disagree on it if two put it in opposite orders, each by more than any stated margin, and it's otherwise too close to tell if one is within that margin. Signs are counted likewise. A percentage is null where the mean size is within the margin. Agreement between methods doesn't show that they're right.", "quantities": [{"quantity": "the threshold at 0 K of dissociative attachment, with the electron on what is lost, in eV", "methods_and_checks": ["A threshold is the least energy that an electron has to bring for the parts at rest, with no barrier or resonance calculated, and a negative one means that the step gives out energy. Single points in PySCF, in a triple-zeta basis with diffuse functions (quadruple zeta for CCSD(T)), on ωB97X-D3(BJ) structures, with a shared spin–orbit shift and, unless the value is vertical, zero-point energy. A member may never have been made. Each ion has the lowest form that any start reached. Other isomers weren't searched for, and may lie lower. Thresholds of attachment aren't checked against measurements."], "members": [{"member": "e⁻ + MnBr → Mn + Br⁻", "ωB97M-V": -0.56, "PBE0-D3(BJ)": -0.07, "r²SCAN-D4": 0.2, "B2GP-PLYP-D3(BJ)": -0.38, "CCSD(T)": -0.39}, {"member": "e⁻ + MnBr2 → MnBr + Br⁻", "ωB97M-V": 0.71, "PBE0-D3(BJ)": 0.64, "r²SCAN-D4": 0.61, "B2GP-PLYP-D3(BJ)": 0.67, "CCSD(T)": 0.64}, {"member": "e⁻ + MnBr3 → MnBr2 + Br⁻", "ωB97M-V": -2.24, "PBE0-D3(BJ)": -2.0, "r²SCAN-D4": -1.59, "B2GP-PLYP-D3(BJ)": -2.28, "CCSD(T)": -2.29}], "agreement": {"margin": 0.05, "all methods": {"on_each_member's_sign": {"agree": 2, "disagree": 1}, "on_each_pair's_order": {"agree": 3, "disagree": 0}}, "PBE0-D3(BJ) against ωB97M-V": {"on_each_member's_sign": {"agree": 3, "disagree": 0}, "on_each_pair's_order": {"agree": 3, "disagree": 0}, "mean_difference": 0.22, "mean_absolute_difference_as_percent_of_the_mean_size": 22.8, "mean_absolute_difference_in_changes_between_members_as_percent_of_their_mean_size": 19.0}, "r²SCAN-D4 against ωB97M-V": {"on_each_member's_sign": {"agree": 2, "disagree": 1}, "on_each_pair's_order": {"agree": 3, "disagree": 0}, "mean_difference": 0.437, "mean_absolute_difference_as_percent_of_the_mean_size": 43.0, "mean_absolute_difference_in_changes_between_members_as_percent_of_their_mean_size": 29.2}, "B2GP-PLYP-D3(BJ) against ωB97M-V": {"on_each_member's_sign": {"agree": 3, "disagree": 0}, "on_each_pair's_order": {"agree": 3, "disagree": 0}, "mean_difference": 0.0333, "mean_absolute_difference_as_percent_of_the_mean_size": 7.4, "mean_absolute_difference_in_changes_between_members_as_percent_of_their_mean_size": 7.5}, "CCSD(T) against ωB97M-V": {"on_each_member's_sign": {"agree": 3, "disagree": 0}, "on_each_pair's_order": {"agree": 3, "disagree": 0}, "mean_difference": 0.0167, "mean_absolute_difference_as_percent_of_the_mean_size": 8.3, "mean_absolute_difference_in_changes_between_members_as_percent_of_their_mean_size": 8.1}}}, {"quantity": "the threshold at 0 K of dissociative ionisation, in eV", "methods_and_checks": ["A threshold is the least energy that an electron has to bring for the parts at rest, with no barrier or resonance calculated, and a negative one means that the step gives out energy. Single points in PySCF, in a triple-zeta basis with diffuse functions (quadruple zeta for CCSD(T)), on ωB97X-D3(BJ) structures, with a shared spin–orbit shift and, unless the value is vertical, zero-point energy. A member may never have been made. Each ion has the lowest form that any start reached. Other isomers weren't searched for, and may lie lower. The check that follows covers only the members that are marked as within it. On 16 measured thresholds of dissociative ionisation (of halomethanes, three hydrides and three carbonyls), ωB97M-V is off by a mean of 0.25 eV (2.1%), which passes the limit of 3% that was set beforehand, as do its trends."], "members": [{"member": "e⁻ + MnBr → Mn⁺ + Br + 2 e⁻", "note": "The spin–orbit shift, which is only rough for a transition metal's ions, is 0.15 eV for this value.", "ωB97M-V": 10.23, "PBE0-D3(BJ)": 10.31, "r²SCAN-D4": 10.49, "B2GP-PLYP-D3(BJ)": 10.21, "CCSD(T)": 10.27}, {"member": "e⁻ + MnBr2 → MnBr⁺ + Br + 2 e⁻", "ωB97M-V": 11.61, "PBE0-D3(BJ)": 11.66, "r²SCAN-D4": 11.75, "B2GP-PLYP-D3(BJ)": 11.64, "CCSD(T)": 11.7}, {"member": "e⁻ + MnBr3 → MnBr2⁺ + Br + 2 e⁻", "note": "In ωB97M-V, MnBr2⁺ is a mixture of spins (⟨S²⟩ is 6.80, against 6.00 for a pure quintet), and no energy is corrected for that.", "ωB97M-V": 11.27, "PBE0-D3(BJ)": 11.4, "r²SCAN-D4": 11.8, "B2GP-PLYP-D3(BJ)": 11.27, "CCSD(T)": 11.39}], "agreement": {"margin": 0.05, "all methods": {"on_each_member's_sign": {"agree": 3, "disagree": 0}, "on_each_pair's_order": {"agree": 2, "disagree": 0, "too_close_to_tell": 1}}, "PBE0-D3(BJ) against ωB97M-V": {"on_each_member's_sign": {"agree": 3, "disagree": 0}, "on_each_pair's_order": {"agree": 3, "disagree": 0}, "mean_difference": 0.0867, "mean_absolute_difference_as_percent_of_the_mean_size": 0.8, "mean_absolute_difference_in_changes_between_members_as_percent_of_their_mean_size": 5.8}, "r²SCAN-D4 against ωB97M-V": {"on_each_member's_sign": {"agree": 3, "disagree": 0}, "on_each_pair's_order": {"agree": 2, "disagree": 0, "too_close_to_tell": 1}, "mean_difference": 0.31, "mean_absolute_difference_as_percent_of_the_mean_size": 2.8, "mean_absolute_difference_in_changes_between_members_as_percent_of_their_mean_size": 28.3}, "B2GP-PLYP-D3(BJ) against ωB97M-V": {"on_each_member's_sign": {"agree": 3, "disagree": 0}, "on_each_pair's_order": {"agree": 3, "disagree": 0}, "mean_difference": 0.00333, "mean_absolute_difference_as_percent_of_the_mean_size": 0.2, "mean_absolute_difference_in_changes_between_members_as_percent_of_their_mean_size": 3.6}, "CCSD(T) against ωB97M-V": {"on_each_member's_sign": {"agree": 3, "disagree": 0}, "on_each_pair's_order": {"agree": 3, "disagree": 0}, "mean_difference": 0.0833, "mean_absolute_difference_as_percent_of_the_mean_size": 0.8, "mean_absolute_difference_in_changes_between_members_as_percent_of_their_mean_size": 5.8}}}, {"quantity": "the threshold at 0 K of dissociative attachment, with the electron on what remains, in eV", "methods_and_checks": ["A threshold is the least energy that an electron has to bring for the parts at rest, with no barrier or resonance calculated, and a negative one means that the step gives out energy. Single points in PySCF, in a triple-zeta basis with diffuse functions (quadruple zeta for CCSD(T)), on ωB97X-D3(BJ) structures, with a shared spin–orbit shift and, unless the value is vertical, zero-point energy. A member may never have been made. Each ion has the lowest form that any start reached. Other isomers weren't searched for, and may lie lower. Thresholds of attachment aren't checked against measurements."], "members": [{"member": "e⁻ + MnBr2 → MnBr⁻ + Br", "ωB97M-V": 2.33, "PBE0-D3(BJ)": 2.63, "r²SCAN-D4": 2.77, "B2GP-PLYP-D3(BJ)": 2.46, "CCSD(T)": 2.41}, {"member": "e⁻ + MnBr3 → MnBr2⁻ + Br", "note": "In the reference determinant of B2GP-PLYP-D3(BJ), MnBr2⁻ is a mixture of spins (⟨S²⟩ is 6.62, against 6.00 for a pure quintet), which makes B2GP-PLYP-D3(BJ) less sure.", "ωB97M-V": -0.72, "PBE0-D3(BJ)": -0.15, "r²SCAN-D4": 0.33, "B2GP-PLYP-D3(BJ)": -0.4, "CCSD(T)": -0.47}], "agreement": {"margin": 0.05, "all methods": {"on_each_member's_sign": {"agree": 1, "disagree": 1}, "on_each_pair's_order": {"agree": 1, "disagree": 0}}, "PBE0-D3(BJ) against ωB97M-V": {"on_each_member's_sign": {"agree": 2, "disagree": 0}, "on_each_pair's_order": {"agree": 1, "disagree": 0}, "mean_difference": 0.435, "mean_absolute_difference_as_percent_of_the_mean_size": 28.5, "mean_absolute_difference_in_changes_between_members_as_percent_of_their_mean_size": 8.9}, "r²SCAN-D4 against ωB97M-V": {"on_each_member's_sign": {"agree": 1, "disagree": 1}, "on_each_pair's_order": {"agree": 1, "disagree": 0}, "mean_difference": 0.745, "mean_absolute_difference_as_percent_of_the_mean_size": 48.9, "mean_absolute_difference_in_changes_between_members_as_percent_of_their_mean_size": 20.0}, "B2GP-PLYP-D3(BJ) against ωB97M-V": {"on_each_member's_sign": {"agree": 2, "disagree": 0}, "on_each_pair's_order": {"agree": 1, "disagree": 0}, "mean_difference": 0.225, "mean_absolute_difference_as_percent_of_the_mean_size": 14.8, "mean_absolute_difference_in_changes_between_members_as_percent_of_their_mean_size": 6.2}, "CCSD(T) against ωB97M-V": {"on_each_member's_sign": {"agree": 2, "disagree": 0}, "on_each_pair's_order": {"agree": 1, "disagree": 0}, "mean_difference": 0.165, "mean_absolute_difference_as_percent_of_the_mean_size": 10.8, "mean_absolute_difference_in_changes_between_members_as_percent_of_their_mean_size": 5.6}}}]}